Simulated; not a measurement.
{"formula": "RbNpVBr6", "space_group": "P-31c", "property": "effective masses", "method": {"name": "r²SCAN+U+rVV10 without spin–orbit coupling or phonons, as the bare bands' conductivity masses, averaged over each edge's carriers at 300 K", "program": "The DFT code and BoltzTraP2 26.3.1"}, "notes": ["A carrier's mass is the harmonic mean over directions.", "The distance to the next band is the least at one k-point, among the states within 0.1 eV of the edge.", "The masses are averaged over magnetic domains.", "The moments are held in their order, which a real crystal may have lost at 300 K. Another order, even of nearly the same energy, can halve or double a heavy mass.", "Values are capped at 50 mₑ. A heavier mass is only rough, and the interpolation's noise can make it far too light.", "These masses can depend strongly on the U, and with the same U two codes differed by a quarter in one of our tests. Real carriers in such a crystal may hop as small polarons, which are left out.", "In reality an actinide's 5f bands are much changed by spin–orbit coupling and by correlation, which are left out, so the figures for any edge that is made of them are only a rough guide.", "The remaining notes are on the crystal's structure and ground state.", "A partly filled 5f shell has several states in r²SCAN, and a calculation can end in one that is up to 0.1 eV per atom above the lowest, with another gap and another ranking of the magnetic orders.", "The ground state's moments on neptunium are the spins alone, without the orbital moments that spin–orbit coupling brings. The real moments on neptunium, and their order, may be quite different, or they may vanish.", "r²SCAN puts the filled 5f levels of neptunium too high and the empty ones too low, so the real gap may be much wider than r²SCAN's, as it was by 1.5 to 2 eV in our tests of three dioxides.", "With spin–orbit coupling a gap in r²SCAN+U+rVV10 is usually too narrow, so it needn't be nearer the real one than the gap without.", "r²SCAN+U+rVV10 can choose the wrong magnetic order, or give one to a crystal that really has none."], "caution": "Some of these results are doubtful; see the notes after them.", "values": {"electron_mass_mₑ": "over 50", "electron_masses_by_direction_mₑ": {"in the ab plane": "over 50", "along c": "over 50"}, "electron_density_of_states_mass_mₑ": 18, "effective_density_of_conduction_states_at_300_K_per_cm3": 2e+21, "distance_to_the_next_conduction_band_of_its_spin_eV": 0.0, "hole_mass_mₑ": "over 50", "hole_masses_by_direction_mₑ": {"in the ab plane": "over 50", "along c": "over 50"}, "hole_density_of_states_mass_mₑ": 14, "effective_density_of_valence_states_at_300_K_per_cm3": 1.3e+21, "distance_to_the_next_valence_band_of_its_spin_eV": 0.0}, "structure": {"cell": {"a": 7.16, "c": 14.711}, "sites": [["Rb", "2b", 0, 0, 0], ["Np", "2c", "1/3", "2/3", 0.25], ["V", "2d", "2/3", "1/3", 0.25], ["Br", "12i", 0.0249, 0.3784, 0.6422]], "relaxed_in": "r²SCAN+U+rVV10 (U = 1 eV on V)", "starting_structure": "a calculated one from the Alexandria database"}, "ground_state": {"method": "r²SCAN+U+rVV10", "program": "dft", "energy_above_hull_meV_per_atom": 69, "magnetic_order": "antiferromagnetic"}, "notes_on_the_results": {"notes": ["Electrons: 120 mₑ in the ab plane and 8200 along c, with a harmonic mean of 180. Their density-of-states mass, with all bands and valleys, is 18.3 mₑ. Two bands of one spin meet at the edge, to within 5 meV.", "Holes: 53 mₑ in the ab plane and 760 along c, with a harmonic mean of 77. Their density-of-states mass, with all bands and valleys, is 13.9 mₑ. At the edge's own wavevector, the next band of its spin lies 0.01 eV lower. Among the states within 0.1 eV of the edge, that vertical distance falls to zero.", "The gap of these bands, 1.91 eV, is well under HSE06's, 3.74, so their edges may be other states than the real ones, or have other shapes.", "The magnetic cell is twice as large as the crystal's primitive cell. That folds the bands, so the next band can be the same one, brought from another wavevector.", "The remaining notes are on the crystal's structure and ground state.", "In its magnetic order, a distortion strains the crystal by up to 1.2% and shifts atoms by up to 0.06 Å, which is averaged out in the structure that is given.", "The ground state's band edges weren't searched for again with spin–orbit coupling, so its gap with that may be too wide."], "on_the_method": {"known_error": "We have no test on magnets or on bands as narrow as its electrons' and holes', whose masses depend strongly on the functional and the U, and whose real carriers often hop as small polarons."}}, "run_times": {"this_property": ["r²SCAN+U+rVV10 single point with band energies, 6 runs (36 atoms, 36 k-points, spin-polarised): from 4.6 min (bands at 20 k-points) to 19 min (bands at 160 k-points) on 16 vCPUs (Intel Xeon), summing to 60 min.", "BoltzTraP2, band interpolation and Boltzmann transport (36 atoms, 32 bands, 20 irreducible k-points): 6 s on 4 vCPUs (Intel Xeon).", "Together these used 16 vCPU-hours."]}}